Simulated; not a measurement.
{"formula": "Na2Se·5H2O", "space_group": "Cmcm", "property": "spin–orbit splittings at the band edges", "method": {"name": "r²SCAN with spin–orbit coupling", "program": "dft", "known_error": "In our tests on 11 semiconductors with no atom heavier than tellurium, r²SCAN's split-off energies were typically 5% under the measured ones (in Carrier and Wei, arXiv:cond-mat/0403409), while its gaps are usually too narrow, and its spin splittings have had only one test against measurement (Sakano et al., arXiv:1205.3005)."}, "notes": ["The bands, and so the gap, were made self-consistent with spin–orbit coupling, with no atom moved.", "The crystal has an inversion, which with time reversal keeps every level twofold, so no band's spins are split.", "Coordinates of k are in the reciprocal axes of the conventional cell.", "The remaining notes are on the crystal's structure and ground state.", "The gap in r²SCAN+rVV10 is typically 20 to 30% too narrow, by our tests."], "structure": {"cell": {"a": 6.469, "b": 12.67, "c": 8.767}, "sites": [["Na", "4a", 0, 0, 0], ["Na", "4c", 0, 0.4499, 0.25], ["O", "4c", 0, 0.0853, 0.25], ["O", "16h", 0.2419, 0.3805, 0.0754], ["H", "8g", 0.1216, 0.1311, 0.25], ["H", "16h", 0.1751, 0.355, 0.5182], ["H", "16h", 0.1877, 0.181, 0.62], ["Se", "4c", 0, 0.6844, 0.25]], "relaxed_in": "r²SCAN+rVV10", "starting_structure": "a guess, made by putting other elements into another crystal's structure, and relaxing or resizing it with learned potentials"}, "values": {"r²SCAN_gap_without_the_coupling_eV": 3.68, "r²SCAN_gap_with_the_coupling_eV": 3.63, "valence_top_at": "near k = (0.06, 0, 0.17)", "conduction_bottom_at": "Γ", "valence_spin_splitting_meV": 0, "valence_spin_splitting_coefficient_α_eV_Å": 0, "conduction_spin_splitting_meV": 0, "conduction_spin_splitting_coefficient_α_eV_Å": 0}, "ground_state": {"method": "r²SCAN+rVV10", "program": "dft", "energy_above_hull_meV_per_atom": 0, "magnetic_order": "none"}, "notes_on_the_results": {"notes": ["Without the coupling, neither edge is a threefold level that lies clear of the other bands, so no split-off energy is given."]}, "run_times": {"this_property": ["r²SCAN single point (36 atoms, 36 k-points): 14 s on 4 vCPUs (Intel Xeon).", "r²SCAN single point (36 atoms, 120 k-points): 16 s on 16 vCPUs (Intel Xeon).", "r²SCAN single point with band energies, 3 runs (36 atoms, 36 k-points): from 4 s (bands at 15 k-points) to 16 s (bands at 23 k-points) on 16 vCPUs, summing to 30 s.", "r²SCAN+SOC single point with band energies (36 atoms, 36 k-points, with a search for the band edges over many further k-points): 26 s on 16 vCPUs (AMD EPYC).", "Together these used 20 vCPU-minutes."]}}